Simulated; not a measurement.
{"what": "the Sb 3d, N 1s and Si 2p XPS lines at a defect", "defect": "a dangling bond on Si, backed by three N", "passivant": "Sb in place of the Si", "place": "6.8 Å into the amorphous Si₃N₄ from interface 1, Si₃N₄ under SiO₂", "stack": "SiO₂ on Si₃N₄", "series": ["XPS lines: one dangling bond's passivants (at H91, a dangling bond on Si, backed by three N) in a stack of SiO₂ on Si₃N₄, by the passivant"], "model": "The clean cell has 264 atoms and is 11.3 × 11.3 Å in the plane. It repeats 14 Å of amorphous Si₃N₄ and 12 Å of amorphous SiO₂, with no vacuum. The two glasses are one small, fully bonded network, of about 2.8 g/cm³ in the nitride and 2.3 in the oxide. 7% of the nitride's atoms are H, which its band edges and permittivity leave out. The cell is one of 48 networks that were annealed by switching bonds under a model of springs, with 11 H atoms on chosen sorts of site. The learned potential PET-MAD relaxed the lowest, and r²SCAN chose among eight for a low energy, a clean gap and a usual density. The cell was aged until 47 anneals and pushes with PET-MAD proposed nothing that r²SCAN put 0.01 eV lower. r²SCAN then relaxed its atoms and its period. A real interface has many local structures, and this is only one.", "method": "XPS binding energies by ΔSCF in VASP 6.6.1, with plane waves to 420 eV and PAW potentials, in the screened hybrid HSE06, the meta-GGA r²SCAN and the GGA PBEsol, each self-consistent. A binding energy is the total energy with one core electron taken from one atom, less the ground state's, with the atoms held. The valence electrons relax about the hole. The hole is spherical and has no spin, and the other core electrons are frozen, so there are no multiplets, spin–orbit splittings, satellites or widths. The structures were relaxed beforehand in our DFT code's HSE06. The runs have the one k-point (¼, ¼, ¼). The electron leaves the cell, and the hole's periodic images are removed by this study's own solution of Komsa and Pasquarello's model, with the layers' calculated optical permittivities. That leaves a lone hole at its nearest interface, with the thick layer on each side going on for ever, and with any layer of under 8.5 Å between them as it is. No layer has free carriers. The defect has the lowest form that a search found near its site, from starts that were built by rule or proposed by learned potentials. It's named as it was built, and its bonds show what it became. Only a few of the added and near atoms have a hole. Most near ones were picked for a bond to an added atom or for the largest change of their potential in our DFT code, so they aren't typical. Each charge has the spin that a search for lower electronic states found in our DFT code, and keeps it with the hole. Of the charges that stayed at the defect, those given are up to three that HSE06 has lowest as the Fermi level crosses the gap of amorphous Si₃N₄, with the one at its top, and the neutral one of a bare O vacancy. None under −4 was tried, and those over +4 only for some impurities and added protons. The defect's own images are removed by that model too, with static permittivities, and its cell is lined up with the clean stack at the far atoms. The PAW files are H, N, O, Sb_d_GW and Si_GW. VASP's warning from BRMIX comes once, as a charged cell's run starts from neutral atoms' densities, and is harmless there. Where mixing didn't settle, a run went on by direct minimisation, and any error from FEXCP is that first try's.", "known_errors": "Against measurements, this study's HSE06 values (r²SCAN's at metals) were off on average by 0.32 eV (28.4%) in 55 shifts of atoms at interfaces or defects (with the right sign in 50 of the 51 of 0.3 eV or more), 0.33 eV (12.1%) in 16 shifts between layers (with the right sign in 16 of the 16 of 0.3 eV or more) and 0.42 eV (42% of a typical shift of 1 eV) in 38 lines counted from another element's or from a metal's Fermi level. Our marks are 25% with nine right signs in ten for each of the first two groups, and 0.5 eV for the third. By those, the first misses. Without GeO₂'s values, whose miss led us to change Ge's PAW file, the first group was 0.29 eV (26.6%) off, and the first misses. 49 more measured values have no calculated one. A measured peak's assignment to a bonding is itself often inferred, and some were measured on another shell, as Ga's and Ge's 3d. Of the shifts in the first two groups, Si's 36 were 0.20 eV (10.8%) off. As a test of the frozen core, HSE06's shifts between gas molecules were set against all-electron ΔSCF in PySCF: Sb 3d was, in one shift, 0.10 eV (3%) too large; N 1s was, on average over 5 shifts, 0.07 eV (2%) off; Si 2p was, on average over 5 shifts, 0.26 eV (12%) too large. In r²SCAN, a cell of twice the area moved six shifts in three clean stacks by up to 0.04 eV (4% of a shift of 1 eV), and a 4 × 4 mesh of k-points by up to 0.01. A shift between two layers includes this model's interface dipole. Its error can only be judged from the band offsets, which have the functional's own error too. In our DFT code's HSE06 its barrier for holes from amorphous Si₃N₄ into amorphous SiO₂, as a mean over its interfaces, is 0.28 eV (11%) under one laboratory's measurement. Over this study's defects the size checks average 0.02, 0.03 and 0.07 eV at charges 0, ±1 and ±2 (about 9, 3 and 6% of the initial-state changes), though far-reaching forms have none. At ±3 and ±4, where few have one, the correction for the defect's images averages 0.4 eV (25%). No higher charge has one, so those are the least sure. ", "notes": ["With the defect in charge −2, the defect has rebonded, and left the site at which it was built.", "An unpaired electron splits the lines of the atoms that it lies on, and the values are of the mean.", "No value is given where it wasn't run, as r²SCAN's hole had drawn electrons into an empty level. That is so in HSE06 for Sb265 in charge +1.", "No value is given where the hole pulls an empty level under the filled ones, and draws electrons into it, which sudden photoemission need not do. That is so in r²SCAN and PBEsol for Sb265 in charge +1, and in PBEsol for N7 in charge +1."], "conventions": "A shift is positive where the binding energy is higher, and counts from a layer's mean line in the clean stack: N 1s and Si 2p from that of the amorphous Si₃N₄. A mean line is that of the layer's regular inner atoms, with their mean initial state and the mean screening of up to three of them. A shift's initial-state part is that of the core's Kohn–Sham level in the ground state, and its final-state part is the rest, which comes from how the hole is screened. Each binding energy is calculated as a difference from the same line in a gas, and put on an absolute scale by the measured N 1s at 405.56 eV in NH₃ (as given in Huang, J. Chem. Theory Comput., 20, 7990, 2024) and Si 2p at 107.3 eV in SiH₄ (as given in Ozaki, arXiv:1607.05544, 2016). A shift uses no measured value. The valence edge of amorphous Si₃N₄ is its bulk's, at the layer's middle in the clean stack, in each functional's own bands, and a crystal's includes spin–orbit coupling. Its distance from this cell's last filled level is our DFT code's, with r²SCAN's for PBEsol. A measurement from the Fermi level is higher by that level's height over the edge. An IAO charge is an atom's charge in our DFT code's intrinsic atomic orbitals, in HSE06, without the hole. Atoms keep their numbers in the clean stack. A depth counts from the plane that divides two layers, which an interface's own atoms can lie on either side of. Both interfaces are Si₃N₄ under SiO₂. Added atoms follow the last. A change is an atom's binding energy with the defect, less its own in the clean stack. Places in Å count from the defect's centre, with z across the layers.", "mean_lines_of_the_clean_stack": [{"line": "Si 2p", "layer": "amorphous Si₃N₄", "inner_atoms": 32, "of_which_a_hole_counts_in_the_mean": 3, "shift_eV": "the zero", "Si 2p binding energy from the valence edge of amorphous Si₃N₄, eV": {"HSE06": 100.42, "r²SCAN": 100.98, "PBEsol": 101.09}, "standard_deviation_of_their_initial_state_shifts_in_PBEsol_eV": 0.3, "slope_of_the_layer's_initial_state_shifts_along_z_in_PBEsol_eV_per_nm": 0.0, "part of the line that is screening by the other layers, in the continuum model, eV": 0.04}, {"line": "N 1s", "layer": "amorphous Si₃N₄", "inner_atoms": 42, "of_which_a_hole_counts_in_the_mean": 3, "shift_eV": "the zero", "N 1s binding energy from the valence edge of amorphous Si₃N₄, eV": {"HSE06": 395.91, "r²SCAN": 396.47, "PBEsol": 396.85}, "standard_deviation_of_their_initial_state_shifts_in_PBEsol_eV": 0.38, "slope_of_the_layer's_initial_state_shifts_along_z_in_PBEsol_eV_per_nm": 0.0, "part of the line that is screening by the other layers, in the continuum model, eV": 0.05}, {"line": "Si 2p", "layer": "amorphous SiO₂", "inner_atoms": 17, "of_which_a_hole_counts_in_the_mean": 3, "shift_eV": {"HSE06": 1.57, "r²SCAN": 1.61, "PBEsol": 1.51}, "Si 2p binding energy from the valence edge of amorphous Si₃N₄, eV": {"HSE06": 101.99, "r²SCAN": 102.59, "PBEsol": 102.6}, "standard_deviation_of_their_initial_state_shifts_in_PBEsol_eV": 0.21, "slope_of_the_layer's_initial_state_shifts_along_z_in_PBEsol_eV_per_nm": 0.02, "part of the line that is screening by the other layers, in the continuum model, eV": -0.1}], "the_same_atoms_in_the_clean_stack": [{"atom": "N7", "place": "5.1 Å into the amorphous Si₃N₄ from interface 1", "bonds_angstrom": {"Si90": 1.751, "Si174": 1.752, "Si173": 1.783}, "bond_angles_degrees": [101, 115, 126], "iao_charge": -1.11, "N 1s shift, eV": {"HSE06": 0.25, "r²SCAN": 0.24, "PBEsol": 0.22}, "parts_of_PBEsol's_shift_eV": {"initial_state": 0.28, "final_state": -0.06}}, {"atom": "Si174", "place": "4.5 Å into the amorphous Si₃N₄ from interface 1", "bonds_angstrom": {"N49": 1.661, "N25": 1.678, "N7": 1.752, "N31": 1.808}, "iao_charge": 1.45, "Si 2p shift, eV": {"HSE06": 0.0, "r²SCAN": -0.01, "PBEsol": 0.0}, "parts_of_PBEsol's_shift_eV": {"initial_state": -0.07, "final_state": 0.07}}], "with_the_defect": [{"charge": "+1", "net_spin_moment_mu_B": 1, "hirshfeld_spins_in_dft's_HSE06": {"N52": 0.11, "N65": 0.23, "Sb265": 0.31}, "Fermi levels at which our DFT code's HSE06 has it lowest of the charges that stayed at the defect, in eV over the valence edge of amorphous Si₃N₄ where that layer comes nearest, in a gap of 4.44 eV": [0.0, 0.16], "place": "6.7 Å into the amorphous Si₃N₄ from interface 2", "new_bonds_angstrom": {"N7–Sb265": 2.07, "N16–Sb265": 2.0, "N52–Sb265": 2.02}, "atoms_with_a_hole": [{"atom": "Sb265", "which": "added", "place": "6.7 Å into the amorphous Si₃N₄ from interface 2", "bonds_angstrom": {"N16": 2.001, "N52": 2.022, "N7": 2.072}, "bond_angles_degrees": [93, 94, 102], "iao_charge": 1.47}, {"atom": "N7", "which": "bonded to the added Sb", "place": "5.0 Å into the amorphous Si₃N₄ from interface 1", "bonds_angstrom": {"Si174": 1.733, "Si173": 1.795, "Sb265": 2.072}, "bond_angles_degrees": [96, 124, 125], "iao_charge": -1.09, "N 1s shift, eV": {"HSE06": 0.53, "r²SCAN": 0.33}, "change_eV": {"HSE06": 0.28, "r²SCAN": 0.09}}, {"atom": "Si174", "which": "2.8 Å from the defect's centre", "place": "4.5 Å into the amorphous Si₃N₄ from interface 1", "bonds_angstrom": {"N49": 1.656, "N25": 1.668, "N7": 1.733, "N31": 1.855}, "iao_charge": 1.44, "Si 2p shift, eV": {"HSE06": 0.42, "r²SCAN": 0.32, "PBEsol": 0.22}, "parts_of_PBEsol's_shift_eV": {"initial_state": 0.39, "final_state": -0.17}, "change_eV": {"HSE06": 0.42, "r²SCAN": 0.33, "PBEsol": 0.22}, "parts_of_PBEsol's_change_eV": {"initial_state": 0.45, "final_state": -0.23}}], "near_atoms_angstrom": {"Sb265": [0.0, 0.0, 0.0], "N16": [-1.7, -0.88, -0.57], "N52": [-0.47, 1.96, -0.11], "N7": [-0.45, -0.15, 2.02], "N65": [0.34, -2.52, -0.12], "N31": [2.04, 1.17, 1.16], "Si174": [0.93, 0.72, 2.58], "Si134": [-1.46, -2.45, 0.09], "Si186": [-1.23, 2.28, -1.64], "Si96": [-0.04, 2.92, 1.36], "Si136": [-2.87, -0.2, -1.66], "Si173": [-2.11, 0.01, 2.68], "N39": [-3.07, 0.56, 1.39], "Si185": [3.29, -0.05, 1.06], "Si163": [1.65, -2.81, 1.22], "N14": [-0.45, 1.67, -3.1], "N70": [2.99, -1.78, 1.05]}, "PBEsol's initial-state changes of the near atoms' lines, with no hole, eV": {"N16 1s": 0.77, "N52 1s": 0.76, "N7 1s": 0.63, "N65 1s": 1.68, "N31 1s": 1.05, "Si174 2p": 0.45, "Si134 2p": 0.63, "Si186 2p": 0.4, "Si96 2p": 0.47, "Si136 2p": 0.39, "Si173 2p": 0.39, "N39 1s": 0.41, "Si185 2p": 0.47, "Si163 2p": 0.62, "N14 1s": 0.45, "N70 1s": 0.57}}, {"charge": "0", "net_spin_moment_mu_B": 0, "Fermi levels at which our DFT code's HSE06 has it lowest of the charges that stayed at the defect, in eV over the valence edge of amorphous Si₃N₄ where that layer comes nearest, in a gap of 4.44 eV": [0.17, 2.77], "place": "6.6 Å into the amorphous Si₃N₄ from interface 2", "new_bonds_angstrom": {"N7–Sb265": 2.18, "N16–Sb265": 2.06, "N52–Sb265": 2.08}, "atoms_with_a_hole": [{"atom": "Sb265", "which": "added", "place": "6.6 Å into the amorphous Si₃N₄ from interface 2", "bonds_angstrom": {"N16": 2.059, "N52": 2.075, "N7": 2.182}, "bond_angles_degrees": [87, 89, 100], "iao_charge": 1.24, "Sb 3d binding energy from the valence edge of amorphous Si₃N₄, less that of gaseous SbH₃ from the vacuum, eV": {"HSE06": -7.36, "r²SCAN": -6.89, "PBEsol": -6.74}}, {"atom": "N7", "which": "bonded to the added Sb", "place": "5.1 Å into the amorphous Si₃N₄ from interface 1", "bonds_angstrom": {"Si174": 1.719, "Si173": 1.775, "Sb265": 2.182}, "bond_angles_degrees": [95, 124, 126], "iao_charge": -1.1, "N 1s shift, eV": {"HSE06": -0.3, "r²SCAN": -0.33, "PBEsol": -0.31}, "parts_of_PBEsol's_shift_eV": {"initial_state": 0.15, "final_state": -0.46}, "change_eV": {"HSE06": -0.55, "r²SCAN": -0.57, "PBEsol": -0.54}, "parts_of_PBEsol's_change_eV": {"initial_state": -0.13, "final_state": -0.41}}, {"atom": "Si174", "which": "2.9 Å from the defect's centre", "place": "4.5 Å into the amorphous Si₃N₄ from interface 1", "bonds_angstrom": {"N49": 1.657, "N25": 1.68, "N7": 1.719, "N31": 1.84}, "iao_charge": 1.43, "Si 2p shift, eV": {"HSE06": -0.22, "r²SCAN": -0.23, "PBEsol": -0.21}, "parts_of_PBEsol's_shift_eV": {"initial_state": -0.23, "final_state": 0.02}, "change_eV": {"HSE06": -0.22, "r²SCAN": -0.22, "PBEsol": -0.21}, "parts_of_PBEsol's_change_eV": {"initial_state": -0.16, "final_state": -0.05}}], "near_atoms_angstrom": {"Sb265": [0.0, 0.0, 0.0], "N16": [-1.8, -0.9, -0.43], "N52": [-0.6, 1.99, 0.04], "N7": [-0.56, -0.17, 2.1], "N65": [0.2, -2.64, 0.0], "N31": [1.95, 1.2, 1.34], "Si174": [0.8, 0.7, 2.69], "Si134": [-1.56, -2.46, 0.23], "Si186": [-1.35, 2.26, -1.47], "Si96": [-0.16, 2.89, 1.49], "Si136": [-2.97, -0.23, -1.5], "Si185": [3.16, -0.06, 1.19], "N14": [-0.57, 1.64, -2.94], "Si163": [1.49, -2.83, 1.31], "Si173": [-2.19, -0.01, 2.78], "N70": [2.84, -1.79, 1.17], "N39": [-3.19, 0.54, 1.52]}, "PBEsol's initial-state changes of the near atoms' lines, with no hole, eV": {"N16 1s": -0.06, "N52 1s": -0.16, "N7 1s": -0.13, "N65 1s": 0.4, "N31 1s": 0.25, "Si174 2p": -0.16, "Si134 2p": -0.05, "Si186 2p": -0.14, "Si96 2p": -0.15, "Si136 2p": -0.1, "Si185 2p": 0.06, "N14 1s": 0.07, "Si163 2p": 0.11, "Si173 2p": -0.07, "N70 1s": 0.14, "N39 1s": -0.05}}, {"charge": "−2", "net_spin_moment_mu_B": 0, "Fermi levels at which our DFT code's HSE06 has it lowest of the charges that stayed at the defect, in eV over the valence edge of amorphous Si₃N₄ where that layer comes nearest, in a gap of 4.44 eV": [2.78, 4.44], "place": "6.5 Å into the amorphous Si₃N₄ from interface 2", "new_bonds_angstrom": {"N7–Si106": 1.93, "N16–Sb265": 2.23, "N31–Sb265": 2.43, "N52–Sb265": 2.11, "Si174–Sb265": 2.62}, "broken_bonds_angstrom": {"N31–Si174": 2.47}, "atoms_with_a_hole": [{"atom": "Sb265", "which": "added", "place": "6.5 Å into the amorphous Si₃N₄ from interface 2", "bonds_angstrom": {"N52": 2.11, "N16": 2.228, "N31": 2.43, "Si174": 2.622}, "iao_charge": 0.74, "Sb 3d binding energy from the valence edge of amorphous Si₃N₄, less that of gaseous SbH₃ from the vacuum, eV": {"HSE06": -9.46, "r²SCAN": -8.94, "PBEsol": -8.65}}, {"atom": "N7", "which": "3.6 Å from the defect's centre", "place": "4.0 Å into the amorphous Si₃N₄ from interface 1", "bonds_angstrom": {"Si173": 1.655, "Si174": 1.696, "Si106": 1.928}, "bond_angles_degrees": [89, 119, 147], "iao_charge": -1.16, "N 1s shift, eV": {"HSE06": -2.42, "r²SCAN": -2.39, "PBEsol": -2.25}, "parts_of_PBEsol's_shift_eV": {"initial_state": -2.13, "final_state": -0.12}, "change_eV": {"HSE06": -2.67, "r²SCAN": -2.63, "PBEsol": -2.47}, "parts_of_PBEsol's_change_eV": {"initial_state": -2.41, "final_state": -0.06}}, {"atom": "Si174", "which": "bonded to the added Sb", "place": "4.7 Å into the amorphous Si₃N₄ from interface 1", "bonds_angstrom": {"N49": 1.695, "N7": 1.696, "N25": 1.71, "Sb265": 2.622}, "iao_charge": 1.17, "Si 2p shift, eV": {"HSE06": -2.44, "r²SCAN": -2.45, "PBEsol": -2.27}, "parts_of_PBEsol's_shift_eV": {"initial_state": -1.85, "final_state": -0.42}, "change_eV": {"HSE06": -2.44, "r²SCAN": -2.45, "PBEsol": -2.27}, "parts_of_PBEsol's_change_eV": {"initial_state": -1.79, "final_state": -0.48}}], "near_atoms_angstrom": {"Sb265": [0.0, 0.0, 0.0], "N52": [-0.87, 1.92, 0.12], "N16": [-2.03, -0.89, -0.22], "N31": [1.77, 1.23, 1.12], "Si174": [0.06, 0.25, 2.61], "N65": [-0.13, -2.72, 0.13], "Si186": [-1.63, 2.2, -1.36], "Si185": [2.84, -0.06, 1.21], "Si134": [-1.86, -2.45, 0.4], "Si96": [-0.48, 2.78, 1.58], "N70": [2.5, -1.83, 1.21], "N14": [-0.88, 1.62, -2.88], "Si163": [1.15, -2.88, 1.45], "Si136": [-3.19, -0.28, -1.31], "N7": [-1.14, -0.75, 3.28], "N49": [-0.28, 1.85, 3.05], "Si150": [2.34, 2.81, 1.0]}, "PBEsol's initial-state changes of the near atoms' lines, with no hole, eV": {"N52 1s": -1.14, "N16 1s": -1.26, "N31 1s": -2.08, "Si174 2p": -1.79, "N65 1s": -0.57, "Si186 2p": -0.92, "Si185 2p": -1.23, "Si134 2p": -0.95, "Si96 2p": -1.22, "N70 1s": -0.71, "N14 1s": -0.64, "Si163 2p": -0.78, "Si136 2p": -0.91, "N7 1s": -2.41, "N49 1s": -0.96, "Si150 2p": -1.5}}], "agreement_of_the_functionals_on_the_changes": {"margin": 0.1, "all methods": {"on_each_atom's_sign": {"agree": 5, "disagree": 0, "too_close_to_tell": 1}, "on_each_pair's_order": {"agree": 15, "disagree": 0}}, "r²SCAN against HSE06": {"on_each_atom's_sign": {"agree": 5, "disagree": 0, "too_close_to_tell": 1}, "on_each_pair's_order": {"agree": 15, "disagree": 0}, "mean_difference": -0.045, "mean_absolute_difference_as_percent_of_the_mean_size": 5.3, "mean_absolute_difference_in_changes_between_atoms_as_percent_of_their_mean_size": 6.0}, "PBEsol against HSE06": {"on_each_atom's_sign": {"agree": 5, "disagree": 0}, "on_each_pair's_order": {"agree": 10, "disagree": 0}, "mean_difference": 0.038, "mean_absolute_difference_as_percent_of_the_mean_size": 9.4, "mean_absolute_difference_in_changes_between_atoms_as_percent_of_their_mean_size": 11.4}}, "median minutes for one hole on 32 CPUs, with each functional starting from the last one's orbitals": {"PBEsol": 3.3, "r²SCAN": 5.8, "HSE06": 20.0}, "run_times": ["single points of the ground state in VASP, in PBEsol, then r²SCAN, then HSE06, 4 runs (263 to 264 atoms): 3,114 to 4,936 s each on 32 vCPUs (AMD EPYC, Intel Xeon).", "single points with a core hole in VASP, in PBEsol, then r²SCAN, then HSE06, 19 runs (263 to 264 atoms): 1,031 to 7,984 s each on 32 vCPUs (AMD EPYC, Intel Xeon).", "single points with a core hole in VASP, in PBEsol, then r²SCAN, 2 runs (263 atoms): 876 to 1,929 s each on 32 vCPUs (AMD EPYC)."]}